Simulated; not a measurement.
{"formula": "LiSr4B3N6", "space_group": "Im-3m", "property": "refractive index and optical absorption", "method": {"name": "r²SCAN by independent particles, moved to HSE06's gap, without excitons, local fields, phonons or spin–orbit coupling", "program": "dft", "known_error": "In our tests on 54 crystals with direct gaps over 1.2 eV, it missed the refractive index measured below the gap by 3% on average, while Abbe numbers were about a quarter too high, and absorption near the edge was often only half the measured."}, "notes": ["The onsets share the error of HSE06's gap. In our tests on 150 semiconductors to which it gave 1 to 4 eV, HSE06 missed the measured gap by 0.3 eV on average, and was up to about 1 eV too narrow in ionic ones.", "The remaining notes are on the crystal's structure and ground state.", "The gap in r²SCAN is typically 20 to 30% too narrow, by our tests."], "structure": {"cell": {"a": 7.445}, "sites": [["Li", "2a", 0, 0, 0], ["Sr", "8c", 0.25, 0.25, 0.25], ["B", "6b", 0, 0.5, 0.5], ["N", "12e", 0.3198, 0, 0]], "relaxed_in": "r²SCAN", "starting_structure": "a measured one from the Crystallography Open Database"}, "values": {"refractive_index_at_long_wavelengths": 1.98, "electronic_permittivity": 3.91, "refractive_index_at_589_nm": 2.03, "abbe_number": 26, "onset_of_direct_absorption_at_1_per_μm_eV": 4.52, "onset_above_band_gap_eV": 1.31, "onset_of_direct_absorption_at_10_per_μm_eV": 4.73, "direct_absorption_at_589_nm_per_μm": 0, "efficiency_of_an_ideal_solar_cell_0.5_μm_thick_by_direct_absorption_percent": 0.0}, "ground_state": {"method": "r²SCAN", "program": "dft", "energy_above_hull_meV_per_atom": 0, "magnetic_order": "none"}, "notes_on_the_results": {"notes": ["Every transition is moved up by 0.69 eV, which makes the least direct gap 4.17 eV, as in HSE06. The band gap in HSE06 is 3.21 eV, and without phonons nothing is absorbed between the two.", "The transition across r²SCAN's least direct gap, at Γ, is forbidden or nearly so: its Kane energy 2|p|²/m is under 0.01 eV. The first transition at that point whose mean Kane energy is 1 eV or more lies 1.30 eV higher.", "Direct absorption that is under 1 per μm, but can still matter in a thick piece, begins at the least direct gap of 4.17 eV.", "Up to 11 eV, the mean ε₂, smoothed, has peaks of 3.7 at 5.8 eV, 5.1 at 8.5 eV and 6.2 at 9.9 eV."]}, "run_times": {"this_property": ["HSE06 single point with band energies (14 atoms, 4×4×4 k-mesh, bands at 1 k-point): 18 s on 16 vCPUs (AMD EPYC).", "r²SCAN single point with independent-particle optics, 2 runs (14 atoms, 5×5×5 k-mesh): 6 s (1 k-point for the optics, 43 empty bands) and 29 s (64 empty bands) on 4 vCPUs (AMD EPYC).", "Together these used 7.1 vCPU-minutes."]}}